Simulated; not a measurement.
{"formula": "Ca4Bi3", "space_group": "I-43d", "property": "plasma frequency and Fermi velocity", "method": {"name": "r²SCAN+rVV10", "program": "The DFT code and BoltzTraP2 26.3.1", "known_error": "In our tests on 28 metals, its plasma frequencies missed the measured ones by 13% in the median and were mostly too high, most of all in the magnets Fe and FeSn, at 1.7 and 2.6 times the measured."}, "notes": ["BoltzTraP2 interpolated the bands from 56 irreducible k-points. The sums over the Fermi surface are at 300 K, without spin–orbit coupling. The plasma frequency is Drude's, unscreened. All electrons are taken to have one mean free path λ, which isn't calculated. Correlations that make electrons heavier are left out."], "caution": "The crystal's structure or ground state is in some doubt; see the notes after the results.", "values": {"plasma_frequency_eV": 1.95, "rms_fermi_velocity_1e5_m_per_s": 2.49, "resistivity_times_mean_free_path_1e-16_ohm_m2": 36.4}, "structure": {"cell": {"a": 9.593}, "sites": [["Ca", "16c", 0.0745, 0.0745, 0.0745], ["Bi", "12a", 0.375, 0, 0.25]], "relaxed_in": "r²SCAN+rVV10", "starting_structure": "a calculated one, made by putting other elements into a structure from the Materials Project or the Crystallography Open Database and relaxing it with the learned potential PET-OMat"}, "ground_state": {"method": "r²SCAN+rVV10", "program": "dft", "energy_above_hull_meV_per_atom": 0, "magnetic_order": "none"}, "notes_on_the_results": {"notes": ["On their own k-mesh, these sums have 0.74 states per eV and atom at the Fermi level.", "The remaining notes are on the crystal's structure and ground state.", "Spin–orbit coupling takes the ground state's density of states at the Fermi level from 0.71 to 0.42 per eV per atom. So large a change may come from a sharp peak, and is then unreliable."]}, "run_times": {"this_property": ["r²SCAN+rVV10 single point with band energies, 5 runs (14 atoms, 5×5×5 k-mesh): from 10 s (bands at 16 k-points) to 62 s (bands at 320 k-points) on 16 vCPUs (AMD EPYC), summing to 2.6 min.", "BoltzTraP2, band interpolation and Boltzmann transport, 3 runs (14 atoms): from 2 s (6 bands, 16 irreducible k-points) to 3 s (6 bands, 56 irreducible k-points) on 4 vCPUs (Intel Xeon), summing to 7 s.", "Together these used 43 vCPU-minutes."]}}